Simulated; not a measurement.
{"formula": "Pb4Ga4GeS12", "space_group": "P-42_1c", "property": "relaxed structure and ground state", "method": {"name": "r²SCAN0", "program": "dft", "in_general": "The crystal is relaxed with density functional theory in a plane-wave PAW code, using r²SCAN0, a hybrid of r²SCAN with a quarter of exact exchange, with spin. DFT starts from a learned potential's guess (PET-MAD or PET-OMat) where that lies near the starting structure, and from the starting structure too where the guess goes far. A few collinear magnetic orders are tried wherever a moment survives, and the relaxation keeps the starting symmetry unless such an order lowers it. All this is at 0 K, for perfectly ordered crystals, without zero-point energy, spin–orbit coupling, a Hubbard U or long-range dispersion forces. Here r²SCAN relaxes each crystal first and searches its magnetic orders. r²SCAN0 then relaxes it again on a coarser k-mesh, and its energy is corrected to the usual mesh by the change that r²SCAN shows between the two. In HSE06, where we tested it, that leaves an error of about 2 meV per atom in an insulator, and up to 20 in a metal. Where both functionals give a crystal no moments and a gap of over 0.15 eV, and r²SCAN shows that the coarser mesh displaces its structure, that is corrected in the same way.", "caveats": ["r²SCAN0 is meant for wide gaps. In our tests, those that it put under 5 eV were 0.8 eV too wide on average.", "Spin–orbit coupling, which is left out, may narrow this gap. In our tests on 186 insulators with lead, pooled over methods from PBE and r²SCAN to hybrids and G₀W₀, it took 0.3 eV off the gap in the median, and up to 1.4."]}, "structure": {"cell": {"a": 12.756, "c": 6.218}, "sites": [["Pb", "8e", 0.0061, 0.3166, 0.4024], ["Ga", "8e", 0.1482, 0.7644, 0.9585], ["Ge", "2a", 0, 0, 0], ["S", "8e", 0.0197, 0.6411, 0.9677], ["S", "8e", 0.0918, 0.0971, 0.2258], ["S", "8e", 0.1898, 0.7935, 0.3094]], "relaxed_in": "r²SCAN0", "starting_structure": "a measured one from the Crystallography Open Database", "before_relaxation": {"space_group": "P-42_1c", "cell": {"a": 12.673, "c": 6.128}, "sites": [["Pb", "8e", 0.0106, 0.3139, 0.4118], ["Ga", "8e", 0.1482, 0.7645, 0.9509], ["Ge", "2a", 0, 0, 0], ["S", "8e", 0.0176, 0.6401, 0.9641], ["S", "8e", 0.0933, 0.0957, 0.2388], ["S", "8e", 0.1912, 0.797, 0.3044]]}}, "values": {"volume_Å3_per_atom": 24.09, "density_g_per_cm3": 5.14, "formation_energy_eV_per_atom": -0.778, "band_gap_eV": 4.09, "least_direct_gap_eV": 4.2, "magnetic_order": "none"}, "measured": ["Measured at an unlisted temperature: a = 12.673 Å and c = 6.128 Å (Chen et al., Inorganic Chemistry, 2013; COD 4335589). The relaxed volume is 2.8% larger. In the measured cell, the relaxed fractional coordinates put every atom within 0.09 Å of its measured place."], "notes_on_the_results": {"notes": ["Relaxed Pb₄Ga₄GeS₁₂: space group P-42_1c, 42 atoms in the primitive cell, 24.09 Å³ per atom, 5.14 g/cm³", "Neighbours: Pb has 5 S at 2.78 to 3.20 Å [2 more S at 3.52 to 3.57 Å]. Ga has 4 S (1 at 2.26, 1 at 2.27 and 2 at 2.28 Å) [GaS₄ tetrahedron, angles 105 to 115°]. Ge has 4 S at 2.21 Å [GeS₄ tetrahedron, angles 101 to 114°]. S1 has 1 Ga at 2.27 Å and 3 Pb (1 at 2.78, 1 at 2.84 and 1 at 3.14 Å). S2 has 1 Ge at 2.21 Å, 1 Ga at 2.26 Å (Ge–S–Ga 106°) and 1 Pb at 3.20 Å. S3 has 2 Ga at 2.28 Å (111° apart) and 1 Pb at 2.92 Å. The shortest Pb–Ga distance is 3.50 Å, Ga–Ge 3.56 Å and Ga–Ga 3.75 Å.", "Formation energy: −0.778 eV per atom, from fcc Pb (space group Fm-3m), α-Ga (space group Cmce), Ge (space group Fd-3m) and orthorhombic S₈ (space group Fddd).", "Magnetism: no moments.", "r²SCAN had relaxed the crystal to 24.15 Å³ per atom.", "Band gap (r²SCAN0): 4.09 eV, indirect, from Γ to A. The least direct gap is 4.20 eV, at A. Spin–orbit coupling, which is left out, may narrow this gap. In our tests on 186 insulators with lead, pooled over methods from PBE and r²SCAN to hybrids and G₀W₀, it took 0.3 eV off the gap in the median, and up to 1.4. On this structure r²SCAN's gap is 2.76 eV, from M to A, and its least direct gap is 2.87 eV. r²SCAN0 is meant for wide gaps. In our tests, those that it put under 5 eV were 0.8 eV too wide on average."]}, "run_times": {"this_calculation": ["The learned potential PET-MAD, first guess at the structure, which DFT may not use (42 atoms): 26 s on 4 vCPUs (AMD EPYC).", "r²SCAN single point, 3 runs (42 atoms): from 18 s (12 k-points, spin-polarised) to 23 s (54 k-points) on 16 vCPUs (AMD EPYC), summing to 61 s.", "r²SCAN single point (42 atoms, 6 k-points): 27 s on 4 vCPUs (AMD EPYC).", "r²SCAN relaxation (42 atoms, 12 k-points, 5 steps): 40 s on 16 vCPUs (AMD EPYC).", "r²SCAN0 relaxation (42 atoms, 6 k-points, 6 steps): 2.1 min on 32 vCPUs (AMD EPYC).", "r²SCAN single point with band energies, 3 runs (42 atoms, 12 k-points): from 16 s (bands at 9 k-points) to 70 s (bands at 25 k-points) on 16 vCPUs, summing to 2.5 min.", "r²SCAN0 single point with band energies (42 atoms, 6 k-points, bands at 1 k-point): 52 s on 32 vCPUs (AMD EPYC).", "Together these used 2.8 vCPU-hours."]}}